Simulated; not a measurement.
{"material": "amorphous SiO₂/largely crystalline HfO₂ with an oxide layer of 75% Al and 25% Te", "family": "dipole layers between amorphous silica and largely crystalline hafnia", "design": {"dopant": "Al", "codopant": "Te", "share": 25}, "added_cations_1e14_per_cm2": {"Al": 5.44, "Te": 1.81}, "method": "Learned potentials made this structure. NEP89 quenched the two films, and PET-MAD relaxed them, and then, with every mass set to 25 u, melted the middle of the stack at 5000 K, held it at 3200 K for 4.5 ps, cooled it to 1400 K in 9 ps and then to 100 K, and relaxed it. r²SCAN at 500 eV (PAW, Γ point, dipole correction) then relaxed it for up to 12 steps, towards 0.12 eV/Å. Atoms tagged 0 stayed where the potentials put them, and those tagged 2 moved as one body. The undoped stacks' and crystalline oxides' values were calculated beforehand in the DFT code, with the same PAW files. A threshold shift is the vacuum step of a blank, which is the same stack with a layer of HfO₂, less this stack's.", "check_against_measurements": "This method missed its check: for six elements, differences between mean shifts were 0.32 V off, where 0.25 was allowed and predicting no change gives 0.44. That supports a large change's direction, and not its size. The other quantities are unchecked. Measured with Al alone, in other stacks: +40 mV for each 10¹⁴/cm² (Suarez-Segovia et al., IEEE Electron Device Letters), and +0.12 V for 0.56 nm of its oxide (Zheng et al., IEEE Transactions on Electron Devices, 2022). No measured shift was compared for Te.", "limits": "There is no silicon channel, gate metal or fixed charge, and the layer was put at the interface by hand. The potentials have no explicit long-range electrostatics. PET-MAD's energies favour large dipoles more than r²SCAN's do, so it probably exaggerates differences between layers. The slab's free faces can set its gap. The melt's height is fixed by an assumed volume for each oxide, which the added thickness mostly repeats.", "note": "This is one small glass. Its step scatters from glass to glass by 0.6 to 1.2 V, depending on the layer, so only the mean of many is a prediction. A state's shares are as the DFT code divides it among the atoms, and another division would give other shares.", "zero_of_the_shifts": "The blank only adds HfO₂ to HfO₂, which should shift nothing, yet its vacuum step lies 0.26 ± 0.05 V from that of the stack with no layer, for an unknown cause. So the zero of these shifts is unsure by about that much, and those from the blank were mostly more negative than the measured ones. This layer's mean shift is negative from the blank and positive from the stack with no layer, so the calculation doesn't show which way it moves a threshold.", "threshold_shift_of_all_cells_V": {"mean": -0.056, "standard_error": 0.079, "cells": 127, "mean_from_the_stack_with_no_layer": 0.21}, "r2SCAN": {"vacuum_step_hafnia_less_silica_eV": -0.732, "slab_gap_eV": 3.404, "highest_filled_state_shares": {"O": 0.94, "Si": 0.0, "Hf": 0.05, "Al": 0.01, "Te": 0.0}, "lowest_empty_state_shares": {"O": 0.46, "Si": 0.04, "Hf": 0.0, "Al": 0.0, "Te": 0.5}, "threshold_shift_V": -1.09, "largest_force_left_eV_per_angstrom": 0.117, "dopants": {"Al": {"effective_coordination_number": 4.51, "oxygen_bond_angstrom": 1.817, "share_of_its_oxygens_on_Si": 0.32, "share_of_its_oxygens_on_Hf": 0.68}, "Te": {"effective_coordination_number": 3.43, "oxygen_bond_angstrom": 1.913, "share_of_its_oxygens_on_Si": 0.57, "share_of_its_oxygens_on_Hf": 0.14}}, "Si_O_Si_bridges": 40, "oxygens_on_one_Si": 16, "O_O_bonds": 0}, "structure_from_the_learned_potentials": {"cell_angstrom": [10.5, 10.5, 29.0], "elements": "O O Si O O O O O O Si Si Si Si O O Si O Si O O O Si Si O O Si O O Si O O O O Si O Si Si O O Si O O O O O O O O Si O O O Si O O O O Si Si Si Si O Si Si O O O O O Si O O Hf O O Hf O Hf Hf O O O Hf Hf O O Hf O Hf O Hf O O O Hf O Hf O O O O O Hf O O O O O O O O O O O O O O O O Hf O O Hf Hf O O O Hf O O Hf Hf O O O Hf O O Hf Hf O Hf Hf Hf O O O O O O O Al Te O O Al O Al Te Al Al O O Al O", "tags": "110010010100100011101110111010101001111001101001011001010110000100111010212121212121211122222212111112212222111211112111111211222211222212212122111111111111111111111", "positions_angstrom": [[0.91, 2.261, 10.551], [4.27, 8.486, 9.938], [0.344, 5.976, 6.267], [9.718, 9.804, 5.456], [3.114, 4.746, 9.615], [4.152, 6.838, 7.954], [7.251, 0.693, 5.34], [8.963, 6.251, 11.391], [0.529, 8.757, 7.574], [8.48, 10.05, 10.706], [0.458, 9.596, 8.947], [3.5, 6.407, 6.527], [5.712, 3.784, 12.094], [6.832, 5.11, 6.817], [0.654, 3.058, 7.999], [5.507, 4.121, 6.686], [7.144, 10.349, 9.809], [8.522, 7.43, 12.446], [7.943, 5.48, 9.218], [6.113, 8.684, 7.96], [2.979, 2.213, 8.99], [4.076, 3.391, 9.4], [8.318, 4.94, 10.698], [4.323, 5.068, 6.07], [9.13, 10.085, 14.305], [2.888, 8.504, 10.784], [6.111, 2.61, 13.074], [5.189, 3.599, 8.194], [1.346, 2.015, 9.015], [5.562, 2.706, 5.814], [6.977, 4.429, 11.349], [8.28, 10.356, 7.543], [0.049, 2.662, 12.92], [6.818, 10.139, 8.227], [4.544, 0.043, 5.424], [4.439, 9.218, 13.106], [8.388, 10.364, 15.768], [7.294, 6.786, 13.286], [9.611, 9.35, 9.775], [5.759, 1.071, 5.977], [3.595, 9.379, 7.574], [5.149, 5.095, 12.915], [9.328, 3.669, 10.758], [9.48, 6.137, 7.197], [3.745, 9.138, 14.574], [8.721, 3.647, 7.548], [3.735, 7.748, 5.565], [1.671, 9.094, 9.909], [0.486, 8.895, 5.94], [9.113, 0.969, 11.289], [4.99, 7.752, 12.649], [1.92, 6.02, 6.745], [4.563, 8.34, 8.378], [7.178, 4.183, 16.354], [1.916, 9.595, 5.496], [4.76, 3.213, 10.856], [0.292, 7.362, 5.371], [5.694, 6.542, 13.47], [10.017, 2.348, 11.445], [8.717, 0.44, 6.072], [3.476, 9.358, 5.946], [0.119, 4.393, 5.788], [10.071, 3.192, 6.783], [8.226, 5.251, 16.98], [9.642, 1.796, 6.07], [0.574, 0.648, 8.57], [2.271, 4.373, 12.416], [3.177, 9.426, 12.057], [1.103, 0.041, 15.404], [8.234, 5.179, 7.684], [8.116, 8.877, 11.77], [5.866, 0.78, 7.573], [6.546, 5.931, 22.133], [2.306, 6.272, 15.62], [4.798, 7.044, 21.842], [2.997, 4.51, 16.602], [6.545, 4.558, 23.605], [4.502, 2.498, 19.344], [1.299, 3.267, 23.233], [0.427, 8.17, 15.566], [3.048, 4.558, 23.604], [7.141, 0.731, 20.042], [8.298, 8.518, 23.229], [6.347, 2.41, 16.81], [1.3, 9.773, 21.646], [0.768, 7.559, 17.856], [8.194, 2.513, 19.574], [3.253, 8.459, 19.642], [3.046, 5.931, 22.131], [3.047, 9.808, 23.605], [10.047, 0.684, 22.129], [10.047, 4.561, 23.606], [3.048, 2.117, 23.66], [6.548, 7.367, 23.658], [3.783, 7.639, 16.009], [1.299, 4.522, 21.649], [8.316, 6.821, 19.401], [10.398, 3.058, 19.397], [2.279, 3.247, 15.17], [6.314, 3.229, 19.497], [1.246, 9.919, 18.706], [8.296, 4.522, 21.65], [8.298, 3.267, 23.233], [9.651, 8.506, 19.912], [10.048, 2.119, 23.657], [3.046, 7.367, 23.656], [4.798, 1.796, 21.843], [10.048, 7.37, 23.657], [1.318, 4.922, 17.519], [2.575, 1.442, 13.469], [5.058, 0.963, 18.176], [8.296, 9.772, 21.645], [8.539, 4.882, 18.56], [2.549, 3.202, 19.471], [7.48, 8.719, 18.931], [4.49, 3.409, 17.464], [8.297, 7.047, 21.842], [2.834, 5.954, 20.003], [4.03, 6.101, 17.541], [1.071, 8.101, 19.741], [5.042, 8.406, 17.71], [9.513, 10.175, 16.939], [2.847, 1.135, 15.357], [6.547, 0.682, 22.133], [7.43, 1.208, 15.318], [5.572, 10.338, 13.121], [10.047, 9.81, 23.599], [1.298, 8.517, 23.229], [4.797, 9.769, 21.648], [1.299, 1.799, 21.842], [4.509, 6.899, 19.288], [1.23, 1.465, 19.202], [4.798, 4.52, 21.647], [6.548, 2.117, 23.659], [6.548, 9.808, 23.604], [4.798, 8.515, 23.232], [10.292, 6.121, 20.05], [8.297, 1.798, 21.842], [3.047, 0.682, 22.133], [1.129, 4.625, 19.487], [1.297, 7.047, 21.841], [3.574, 10.051, 18.396], [10.046, 5.933, 22.133], [4.798, 3.266, 23.231], [9.576, 5.63, 16.178], [5.24, 6.705, 15.015], [6.419, 6.372, 19.994], [7.984, 1.897, 17.781], [3.093, 0.827, 20.008], [9.798, 0.729, 19.987], [7.533, 6.748, 17.381], [6.032, 1.203, 14.074], [1.763, 5.256, 10.869], [9.863, 7.648, 13.294], [4.897, 1.544, 15.422], [0.613, 6.467, 16.418], [2.708, 9.205, 16.83], [1.72, 2.956, 13.418], [0.317, 9.265, 13.99], [6.805, 8.379, 17.358], [0.742, 9.442, 16.924], [2.499, 6.961, 11.268], [2.3, 1.356, 17.467], [8.452, 9.941, 19.813], [7.197, 9.298, 15.999]]}, "structure_after_r2SCAN": {"cell_angstrom": [10.5, 10.5, 29.0], "elements": "O O Si O O O O O O Si Si Si Si O O Si O Si O O O Si Si O O Si O O Si O O O O Si O Si Si O O Si O O O O O O O O Si O O O Si O O O O Si Si Si Si O Si Si O O O O O Si O O Hf O O Hf O Hf Hf O O O Hf Hf O O Hf O Hf O Hf O O O Hf O Hf O O O O O Hf O O O O O O O O O O O O O O O O Hf O O Hf Hf O O O Hf O O Hf Hf O O O Hf O O Hf Hf O Hf Hf Hf O O O O O O O Al Te O O Al O Al Te Al Al O O Al O", "tags": "110010010100100011101110111010101001111001101001011001010110000100111010212121212121211122222212111112212222111211112111111211222211222212212122111111111111111111111", "positions_angstrom": [[0.829, 2.304, 10.538], [4.266, 8.509, 9.937], [0.344, 5.976, 6.267], [9.718, 9.804, 5.456], [3.032, 4.779, 9.54], [4.152, 6.838, 7.954], [7.251, 0.693, 5.34], [8.824, 6.281, 11.44], [0.529, 8.757, 7.574], [8.45, 10.071, 10.692], [0.458, 9.596, 8.947], [3.5, 6.407, 6.527], [5.549, 3.976, 12.086], [6.832, 5.11, 6.817], [0.654, 3.058, 7.999], [5.507, 4.121, 6.686], [7.121, 10.38, 9.795], [8.369, 7.474, 12.468], [7.926, 5.514, 9.204], [6.113, 8.684, 7.96], [2.954, 2.228, 9.004], [4.027, 3.437, 9.377], [8.218, 4.979, 10.705], [4.323, 5.068, 6.07], [8.78, 10.173, 14.252], [2.878, 8.528, 10.776], [5.876, 2.874, 13.163], [5.189, 3.599, 8.194], [1.323, 2.021, 9.03], [5.562, 2.706, 5.814], [6.855, 4.508, 11.328], [8.28, 10.356, 7.543], [-0.087, 2.739, 12.894], [6.818, 10.139, 8.227], [4.544, 0.043, 5.424], [4.252, 9.449, 13.103], [8.052, 10.548, 15.706], [7.105, 6.908, 13.313], [9.604, 9.373, 9.782], [5.759, 1.071, 5.977], [3.595, 9.379, 7.574], [4.961, 5.342, 12.788], [9.216, 3.699, 10.725], [9.48, 6.137, 7.197], [3.512, 9.391, 14.558], [8.721, 3.647, 7.548], [3.735, 7.748, 5.565], [1.661, 9.031, 9.858], [0.486, 8.895, 5.94], [9.059, 0.995, 11.269], [4.866, 8.004, 12.666], [1.92, 6.02, 6.745], [4.563, 8.34, 8.378], [6.806, 4.417, 16.302], [1.916, 9.595, 5.496], [4.654, 3.321, 10.854], [0.292, 7.362, 5.371], [5.489, 6.74, 13.46], [9.926, 2.393, 11.417], [8.717, 0.44, 6.072], [3.476, 9.358, 5.946], [0.119, 4.393, 5.788], [10.071, 3.192, 6.783], [7.849, 5.492, 16.93], [9.642, 1.796, 6.07], [0.574, 0.648, 8.57], [2.151, 4.435, 12.346], [3.035, 9.55, 11.992], [0.755, 0.229, 15.33], [8.234, 5.179, 7.684], [8.027, 8.909, 11.736], [5.866, 0.78, 7.573], [6.118, 6.174, 22.073], [1.971, 6.459, 15.566], [4.369, 7.288, 21.782], [2.62, 4.682, 16.56], [6.117, 4.801, 23.545], [4.1, 2.714, 19.284], [0.871, 3.511, 23.173], [0.121, 8.366, 15.534], [2.62, 4.802, 23.544], [6.732, 0.961, 19.993], [7.87, 8.761, 23.169], [6.004, 2.641, 16.793], [0.872, 10.016, 21.586], [0.426, 7.755, 17.82], [7.808, 2.752, 19.544], [2.854, 8.691, 19.6], [2.618, 6.174, 22.07], [2.619, 10.051, 23.545], [9.619, 0.928, 22.069], [9.619, 4.804, 23.546], [2.62, 2.361, 23.599], [6.12, 7.611, 23.598], [3.451, 7.821, 15.971], [0.871, 4.765, 21.589], [7.907, 7.066, 19.353], [9.999, 3.285, 19.342], [2.03, 3.379, 15.121], [5.92, 3.444, 19.419], [0.862, 10.138, 18.644], [7.868, 4.766, 21.59], [7.87, 3.51, 23.172], [9.253, 8.746, 19.863], [9.619, 2.363, 23.597], [2.618, 7.61, 23.595], [4.369, 2.039, 21.782], [9.619, 7.614, 23.597], [0.922, 5.115, 17.439], [2.416, 1.541, 13.452], [4.669, 1.165, 18.156], [7.868, 10.015, 21.585], [8.137, 5.125, 18.515], [2.142, 3.444, 19.363], [7.084, 8.955, 18.872], [4.136, 3.614, 17.413], [7.869, 7.29, 21.781], [2.386, 6.212, 19.94], [3.635, 6.3, 17.506], [0.674, 8.32, 19.705], [4.664, 8.602, 17.666], [9.167, 10.355, 16.876], [2.594, 1.192, 15.334], [6.119, 0.925, 22.072], [7.177, 1.428, 15.284], [5.358, 10.588, 13.087], [9.618, 10.054, 23.538], [0.87, 8.761, 23.169], [4.369, 10.012, 21.588], [0.871, 2.042, 21.782], [4.097, 7.128, 19.246], [0.828, 1.69, 19.116], [4.37, 4.763, 21.587], [6.12, 2.361, 23.598], [6.12, 10.052, 23.544], [4.37, 8.758, 23.171], [9.879, 6.354, 19.993], [7.869, 2.042, 21.781], [2.619, 0.925, 22.073], [0.71, 4.861, 19.418], [0.869, 7.291, 21.78], [3.186, 10.274, 18.362], [9.618, 6.176, 22.073], [4.37, 3.51, 23.171], [9.202, 5.872, 16.138], [4.921, 6.885, 14.976], [6.002, 6.621, 19.938], [7.638, 2.128, 17.753], [2.67, 1.068, 19.952], [9.384, 0.965, 19.931], [7.158, 6.988, 17.321], [5.783, 1.424, 14.081], [1.716, 5.341, 10.805], [9.696, 7.712, 13.325], [4.629, 1.705, 15.419], [0.265, 6.663, 16.377], [2.368, 9.431, 16.756], [1.57, 3.056, 13.387], [-0.003, 9.433, 13.957], [6.423, 8.606, 17.303], [0.39, 9.636, 16.876], [2.541, 6.976, 11.272], [1.956, 1.546, 17.412], [8.043, 10.176, 19.762], [6.819, 9.529, 15.947]]}, "run_times": ["melt and quench of 2 cells with the learned potential PET-MAD, 64 runs (165 atoms): 1,908 to 4,987 s each on 4 vCPUs (AMD EPYC, Intel Xeon).", "r²SCAN relaxation, 128 runs (165 atoms): 108 to 736 s each on 16 vCPUs (AMD EPYC, Intel Xeon).", "HSE06 single point, 4 runs (165 atoms): 373 to 729 s each on 16 vCPUs (AMD EPYC, Intel Xeon)."]}